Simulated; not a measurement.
{"formula": "Ti2GeO6", "space_group": "Ibam", "property": "orbital make-up of the electronic states", "method": {"name": "r²SCAN, with Löwdin's projections of the states", "program": "our DFT code", "known_error": "In our tests on 61 crystals, our DFT code and VASP agreed within 0.05 eV on a centre and 1 point on a share nine times in ten, but another choice of orbitals often changes a share by 10 to 60% of itself, and typically moves a centre by 0.1 eV, or by 0.3 for an early metal's d and 0.7 for a metal's p."}, "notes": ["Our DFT code projects the states on free atoms' orbitals, made orthogonal by Löwdin's method, and our own script averages over energy, so counts and shares are approximate.", "A shell's centre is the mean energy of the middle 80% of its filled states, over all its element's atoms, and its marks are the means around their 10% and 90% points. Its count includes its share of the bonds, so a formally empty shell has one too.", "What a shell has below the lowest energy that is counted, as in the 2s bands of N, O and F, is left out, so its count can be short.", "Energies are from the valence-band top, and states are counted down to −12 eV, or −17 for Ge 4s. A shell may have gaps between its marks, so its centre is a mean and needn't be a level. Weight in a distant band can pull a mark far out, and the centre too.", "The shares of the highest filled and the lowest empty state are means over any states that are degenerate with them. Those within 0.3 eV can differ, since a flatter band nearby can outweigh that state.", "The rest of the states lies in shells that aren't named, such as most elements' outer s, or in no orbital, as between the atoms. Most metals' empty p shells aren't projected on, so their neighbours' counts and shares take in part of that weight.", "The remaining notes are on the crystal's structure and ground state.", "In a wide-gap oxide of Ti, V, Nb, Ta, Mo or W, the gap in r²SCAN is typically 0 to 15% below the measured edge of absorption, by our tests."], "values": {"filled_shells": {"Ti 3d": {"electrons_per_atom": 2.0, "centre_eV": -2.38, "lower_mark_eV": -4.0, "upper_mark_eV": -1.1}, "Ge 4s": {"electrons_per_atom": 0.5, "centre_eV": -6.58, "lower_mark_eV": -6.7, "upper_mark_eV": -6.5}, "Ge 4p": {"electrons_per_atom": 0.9, "centre_eV": -3.62, "lower_mark_eV": -4.0, "upper_mark_eV": -1.7}, "O 2p": {"electrons_per_atom": 4.9, "centre_eV": -1.72, "lower_mark_eV": -4.1, "upper_mark_eV": -0.3}}, "shares_within_0.3_eV_of_the_valence_band_top_percent": {"O 2p": 98, "Ti 3d": 1, "the rest": 1}, "shares_within_0.3_eV_of_the_conduction_band_bottom_percent": {"Ti 3d": 85, "O 2p": 9, "Ge 4p": 2, "Ge 4s": 1, "the rest": 3}, "shares_of_the_highest_filled_state_percent": {"O 2p": 99, "the rest": 1}, "shares_of_the_lowest_empty_state_percent": {"Ti 3d": 89, "O 2p": 5, "Ge 4p": 4, "the rest": 2}}, "structure": {"cell": {"a": 5.346, "b": 11.778, "c": 9.852}, "sites": [["Ti", "8j", 0.2305, 0.335, 0], ["Ge", "4a", 0, 0, 0.25], ["O", "8j", 0.0996, 0.7023, 0], ["O", "16k", 0.1903, 0.0852, 0.3502]], "relaxed_in": "r²SCAN", "starting_structure": "a calculated one from the Alexandria database"}, "ground_state": {"method": "r²SCAN", "program": "our DFT code", "energy_above_hull_meV_per_atom": 119, "magnetic_order": "none"}, "notes_on_the_results": {"notes": ["The remaining notes are on the crystal's structure and ground state.", "The crystal's relaxation began in space group C2/c with 18 atoms in the primitive cell, and ended within 0.03 Å of the higher symmetry of space group Ibam."]}, "run_times": {"this_property": ["Our DFT code, r²SCAN single point with density of states (18 atoms, 96 k-points, 768-point k-mesh for the density of states): 24 s on 16 vCPUs (AMD EPYC)."]}}